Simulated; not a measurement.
{"material": "amorphous SiO₂/largely crystalline HfO₂ with an oxide layer of 75% La and 25% Li", "family": "dipole layers between amorphous silica and largely crystalline hafnia", "design": {"dopant": "La", "codopant": "Li", "share": 25}, "added_cations_1e14_per_cm2": {"La": 5.44, "Li": 1.81}, "method": "Learned potentials made this structure. NEP89 quenched the two films, and PET-MAD relaxed them, and then, with every mass set to 25 u, melted the middle of the stack at 5000 K, held it at 3200 K for 4.5 ps, cooled it to 1400 K in 9 ps and then to 100 K, and relaxed it. r²SCAN at 500 eV (PAW, Γ point, dipole correction) then relaxed it for up to 12 steps, towards 0.12 eV/Å. Atoms tagged 0 stayed where the potentials put them, and those tagged 2 moved as one body. The undoped stacks' and crystalline oxides' values were calculated beforehand in the DFT code, with the same PAW files. A threshold shift is the vacuum step of a blank, which is the same stack with a layer of HfO₂, less this stack's.", "check_against_measurements": "This method missed its check: for six elements, differences between mean shifts were 0.32 V off, where 0.25 was allowed and predicting no change gives 0.44. That supports a large change's direction, and not its size. The other quantities are unchecked. No measured shift was compared for Li.", "limits": "There is no silicon channel, gate metal or fixed charge, and the layer was put at the interface by hand. The potentials have no explicit long-range electrostatics. PET-MAD's energies favour large dipoles more than r²SCAN's do, so it probably exaggerates differences between layers. The slab's free faces can set its gap. The melt's height is fixed by an assumed volume for each oxide, which the added thickness mostly repeats.", "note": "This is one small glass. Its step scatters from glass to glass by 0.6 to 1.2 V, depending on the layer, so only the mean of many is a prediction. A state's shares are as the DFT code divides it among the atoms, and another division would give other shares.", "zero_of_the_shifts": "The blank only adds HfO₂ to HfO₂, which should shift nothing, yet its vacuum step lies 0.26 ± 0.05 V from that of the stack with no layer, for an unknown cause. So the zero of these shifts is unsure by about that much, and those from the blank were mostly more negative than the measured ones.", "threshold_shift_of_all_cells_V": {"mean": -0.738, "standard_error": 0.068, "cells": 127, "mean_from_the_stack_with_no_layer": -0.471}, "r2SCAN": {"vacuum_step_hafnia_less_silica_eV": -1.296, "slab_gap_eV": 3.985, "highest_filled_state_shares": {"Si": 0.02, "O": 0.95, "Hf": 0.0, "Li": 0.01, "La": 0.02}, "lowest_empty_state_shares": {"Si": 0.0, "O": 0.4, "Hf": 0.6, "Li": 0.0, "La": 0.0}, "threshold_shift_V": -0.177, "largest_force_left_eV_per_angstrom": 0.246, "dopants": {"La": {"effective_coordination_number": 5.17, "oxygen_bond_angstrom": 2.383, "share_of_its_oxygens_on_Si": 0.45, "share_of_its_oxygens_on_Hf": 0.68}, "Li": {"effective_coordination_number": 3.21, "oxygen_bond_angstrom": 1.987, "share_of_its_oxygens_on_Si": 0.29, "share_of_its_oxygens_on_Hf": 0.86}}, "Si_O_Si_bridges": 43, "oxygens_on_one_Si": 10, "O_O_bonds": 0}, "structure_from_the_learned_potentials": {"cell_angstrom": [10.5, 10.5, 29.0], "elements": "Si Si O O O O O Si O O Si O O O Si O O O Si O O Si Si O O O O Si O O O O Si O Si O Si O Si O O O O O Si O Si Si Si O O Si Si O O O O O O Si O O O O O Si O Si Si O Si O O O O Hf O Hf Hf Hf O O O O O O Hf Hf Hf O O O Hf Hf Hf O O O O O Hf O O O O Hf Hf O O Hf O Hf O O O Hf Hf O O O Hf Hf O O Hf O Hf Hf O Hf O Hf O O O O O O O O O O O O Li La O Li La O O La O O O La La O O La O O", "tags": "000111010100000011001001000110110001111011011111100000000101101100010110222122122112112112122112112122221111222212121212121111222122111111112222111111111111111111", "positions_angstrom": [[7.484, 8.54, 6.293], [7.099, 0.85, 6.281], [1.597, 6.34, 5.95], [4.259, 3.487, 15.088], [6.941, 5.808, 12.382], [8.277, 9.396, 11.698], [4.735, 9.194, 8.959], [1.571, 7.87, 11.124], [6.748, 2.186, 5.415], [10.228, 0.65, 11.27], [2.865, 2.581, 6.418], [6.34, 3.605, 7.525], [8.898, 7.745, 6.339], [1.711, 3.65, 5.981], [1.023, 4.974, 6.592], [5.766, 0.5, 7.181], [3.668, 5.594, 12.471], [8.147, 3.694, 11.476], [5.43, 6.338, 6.056], [4.28, 2.982, 5.778], [5.487, 3.778, 12.013], [6.027, 9.98, 8.431], [9.657, 0.68, 8.111], [0.224, 3.137, 11.365], [5.428, 6.012, 7.671], [2.886, 7.628, 7.907], [1.308, 4.886, 8.194], [3.89, 4.093, 11.879], [1.611, 6.462, 10.333], [9.919, 5.189, 6.4], [6.581, 0.14, 9.806], [9.847, 4.958, 13.073], [6.574, 5.019, 8.308], [10.076, 2.051, 8.906], [5.82, 3.424, 5.984], [3.391, 3.873, 10.35], [5.632, 0.667, 11.082], [3.162, 2.936, 12.747], [3.134, 6.772, 13.526], [6.456, 7.503, 5.627], [1.919, 1.637, 10.14], [9.875, 5.233, 10.255], [7.07, 8.876, 7.841], [2.432, 6.124, 14.812], [6.781, 4.549, 11.402], [6.407, 4.975, 9.889], [9.668, 4.333, 11.616], [3.028, 2.742, 14.341], [9.559, 9.732, 10.794], [3.097, 2.569, 8.017], [2.08, 8.963, 5.821], [1.762, 10.338, 6.652], [2.645, 7.499, 6.303], [8.332, 1.097, 7.301], [2.472, 10.2, 8.095], [7.482, 9.965, 5.481], [10.321, 6.966, 8.351], [2.619, 8.815, 10.336], [4.007, 6.961, 5.613], [0.546, 5.84, 9.302], [2.932, 1.186, 14.898], [2.395, 1.121, 5.897], [9.409, 9.972, 9.179], [4.526, 1.567, 10.224], [0.201, 0.15, 6.981], [9.241, 6.435, 7.23], [7.943, 5.784, 7.921], [0.349, 1.878, 10.389], [3.154, 8.936, 8.829], [0.107, 8.517, 11.067], [3.258, 2.394, 9.631], [5.884, 4.93, 5.329], [5.63, 4.242, 21.655], [5.632, 7.743, 21.648], [8.158, 0.749, 21.849], [5.953, 0.684, 19.531], [8.155, 7.747, 21.846], [4.373, 0.742, 23.232], [8.322, 6.467, 17.676], [9.623, 4.245, 23.244], [2.903, 7.739, 21.839], [4.348, 7.841, 13.815], [7.253, 2.519, 15.685], [0.383, 0.755, 21.651], [6.608, 7.653, 17.576], [1.684, 6.001, 20.013], [4.375, 4.24, 23.238], [2.99, 9.472, 18.126], [0.459, 7.578, 19.547], [5.663, 2.494, 23.612], [9.215, 7.649, 16.26], [0.379, 4.242, 21.661], [9.624, 7.746, 23.233], [8.372, 2.481, 17.473], [5.659, 8.183, 15.569], [3.224, 2.488, 23.667], [9.779, 2.849, 19.14], [3.95, 8.503, 19.465], [0.415, 9.497, 23.595], [9.253, 8.2, 18.756], [1.792, 9.493, 22.128], [0.381, 7.741, 21.65], [2.907, 0.745, 21.842], [3.225, 9.49, 23.653], [7.039, 6.042, 20.001], [0.846, 4.272, 19.257], [5.864, 4.3, 19.383], [1.696, 2.508, 19.976], [8.474, 6.0, 23.666], [9.627, 0.746, 23.236], [5.634, 0.752, 21.653], [1.788, 2.492, 22.141], [6.952, 1.102, 17.884], [5.663, 9.493, 23.6], [10.322, 10.402, 15.384], [7.04, 5.995, 22.137], [0.439, 0.999, 19.443], [8.155, 4.246, 21.858], [1.227, 8.266, 17.711], [3.225, 5.995, 23.664], [5.702, 7.613, 19.461], [7.042, 9.497, 22.136], [6.004, 10.236, 15.313], [6.71, 2.505, 20.096], [0.953, 1.428, 15.892], [9.991, 2.677, 16.272], [4.372, 7.74, 23.227], [1.787, 5.99, 22.14], [8.476, 9.496, 23.664], [10.042, 9.206, 17.071], [0.414, 5.997, 23.612], [7.039, 2.496, 22.143], [4.293, 0.53, 18.489], [6.719, 9.428, 20.006], [4.804, 3.451, 17.963], [9.527, 0.458, 18.097], [7.543, 4.262, 18.22], [4.935, 9.892, 11.819], [3.96, 8.72, 16.592], [1.321, 9.582, 19.92], [8.476, 2.495, 23.671], [5.663, 5.994, 23.604], [0.415, 2.492, 23.615], [2.904, 4.241, 21.855], [3.799, 9.704, 13.275], [6.339, 8.011, 11.941], [5.547, 6.118, 15.628], [8.653, 4.372, 19.882], [3.685, 5.294, 16.892], [1.524, 4.506, 17.456], [1.616, 0.668, 17.652], [7.712, 0.171, 13.86], [6.565, 1.289, 12.246], [7.024, 8.353, 14.007], [4.67, 5.908, 18.96], [5.103, 1.557, 16.398], [0.202, 5.078, 15.242], [9.839, 5.738, 18.982], [8.529, 5.224, 16.069], [6.837, 4.597, 14.63], [1.532, 3.171, 14.792], [2.056, 7.676, 12.652]]}, "structure_after_r2SCAN": {"cell_angstrom": [10.5, 10.5, 29.0], "elements": "Si Si O O O O O Si O O Si O O O Si O O O Si O O Si Si O O O O Si O O O O Si O Si O Si O Si O O O O O Si O Si Si Si O O Si Si O O O O O O Si O O O O O Si O Si Si O Si O O O O Hf O Hf Hf Hf O O O O O O Hf Hf Hf O O O Hf Hf Hf O O O O O Hf O O O O Hf Hf O O Hf O Hf O O O Hf Hf O O O Hf Hf O O Hf O Hf Hf O Hf O Hf O O O O O O O O O O O O Li La O Li La O O La O O O La La O O La O O", "tags": "000111010100000011001001000110110001111011011111100000000101101100010110222122122112112112122112112122221111222212121212121111222122111111112222111111111111111111", "positions_angstrom": [[7.484, 8.54, 6.293], [7.099, 0.85, 6.281], [1.597, 6.34, 5.95], [4.119, 3.757, 14.915], [6.948, 6.018, 12.172], [8.26, 9.407, 11.559], [4.735, 9.194, 8.959], [1.539, 7.873, 11.082], [6.748, 2.186, 5.415], [10.305, 0.593, 11.199], [2.865, 2.581, 6.418], [6.34, 3.605, 7.525], [8.898, 7.745, 6.339], [1.711, 3.65, 5.981], [1.023, 4.974, 6.592], [5.766, 0.5, 7.181], [3.718, 5.856, 12.282], [8.094, 3.781, 11.497], [5.43, 6.338, 6.056], [4.28, 2.982, 5.778], [5.463, 3.941, 12.031], [6.027, 9.98, 8.431], [9.657, 0.68, 8.111], [0.099, 3.1, 11.448], [5.428, 6.012, 7.671], [2.886, 7.628, 7.907], [1.308, 4.886, 8.194], [3.906, 4.323, 11.749], [1.609, 6.449, 10.329], [9.919, 5.189, 6.4], [6.558, 0.175, 9.781], [9.749, 5.112, 13.03], [6.574, 5.019, 8.308], [10.076, 2.051, 8.906], [5.82, 3.424, 5.984], [3.457, 4.068, 10.207], [5.66, 0.837, 11.043], [3.079, 3.195, 12.546], [3.184, 6.988, 13.387], [6.456, 7.503, 5.627], [1.942, 1.813, 10.179], [9.882, 5.198, 10.221], [7.07, 8.876, 7.841], [2.557, 6.327, 14.698], [6.754, 4.651, 11.373], [6.35, 4.953, 9.856], [9.619, 4.375, 11.617], [2.939, 2.992, 14.131], [9.567, 9.712, 10.705], [3.097, 2.569, 8.017], [2.08, 8.963, 5.821], [1.762, 10.338, 6.652], [2.645, 7.499, 6.303], [8.332, 1.097, 7.301], [2.472, 10.2, 8.095], [7.482, 9.965, 5.481], [10.321, 6.966, 8.351], [2.63, 8.798, 10.332], [4.007, 6.961, 5.613], [0.546, 5.835, 9.294], [2.834, 1.443, 14.666], [2.395, 1.121, 5.897], [9.389, 9.944, 9.111], [4.591, 1.758, 10.177], [0.201, 0.15, 6.981], [9.241, 6.435, 7.23], [7.943, 5.784, 7.921], [0.352, 1.913, 10.397], [3.154, 8.936, 8.829], [0.072, 8.476, 10.96], [3.286, 2.535, 9.622], [5.884, 4.93, 5.329], [5.616, 4.778, 21.354], [5.618, 8.278, 21.348], [8.143, 1.285, 21.549], [5.87, 1.205, 19.211], [8.14, 8.283, 21.546], [4.359, 1.278, 22.932], [8.186, 7.056, 17.606], [9.609, 4.78, 22.944], [2.889, 8.275, 21.539], [4.345, 8.088, 13.623], [7.266, 3.167, 15.586], [0.369, 1.291, 21.35], [6.357, 8.114, 17.444], [1.689, 6.54, 19.732], [4.361, 4.776, 22.937], [2.907, 9.952, 17.624], [0.491, 8.113, 19.225], [5.649, 3.03, 23.312], [8.45, 8.642, 16.083], [0.365, 4.778, 21.361], [9.609, 8.281, 22.932], [8.339, 2.972, 17.331], [5.743, 8.549, 15.403], [3.21, 3.024, 23.366], [9.78, 3.394, 18.931], [3.664, 8.826, 18.973], [0.401, 10.033, 23.295], [9.192, 8.681, 18.564], [1.778, 10.029, 21.827], [0.367, 8.277, 21.35], [2.893, 1.281, 21.541], [3.21, 10.026, 23.353], [7.029, 6.612, 19.688], [0.832, 4.811, 19.01], [5.902, 4.771, 19.135], [1.719, 3.039, 19.692], [8.46, 6.536, 23.365], [9.613, 1.282, 22.935], [5.62, 1.288, 21.352], [1.774, 3.028, 21.84], [6.959, 1.512, 17.617], [5.649, 10.029, 23.299], [10.101, 10.873, 15.11], [7.025, 6.531, 21.837], [0.47, 1.533, 19.175], [8.141, 4.782, 21.558], [1.037, 8.806, 17.32], [3.211, 6.531, 23.363], [5.46, 8.082, 19.231], [7.028, 10.033, 21.836], [6.178, 10.541, 15.066], [6.792, 2.995, 19.79], [0.816, 1.834, 15.615], [9.967, 3.172, 16.122], [4.358, 8.276, 22.927], [1.773, 6.526, 21.84], [8.462, 10.032, 23.364], [9.756, 9.776, 16.872], [0.4, 6.533, 23.311], [7.025, 3.032, 21.842], [4.278, 0.905, 18.098], [6.55, 9.939, 19.713], [4.92, 3.755, 17.778], [9.472, 1.021, 17.898], [7.564, 4.848, 17.951], [4.855, 10.146, 11.788], [3.922, 9.258, 16.121], [1.272, 10.109, 19.628], [8.462, 3.031, 23.371], [5.649, 6.53, 23.304], [0.401, 3.028, 23.314], [2.89, 4.777, 21.554], [3.794, 10.034, 13.339], [6.132, 8.178, 11.735], [5.663, 6.468, 15.502], [8.685, 4.928, 19.622], [3.799, 5.522, 16.656], [1.542, 4.977, 17.213], [1.557, 1.18, 17.367], [7.943, 0.157, 13.642], [6.694, 1.414, 12.118], [6.963, 8.471, 13.76], [4.601, 6.27, 18.791], [5.236, 1.911, 16.019], [0.342, 5.445, 15.128], [9.844, 6.277, 18.754], [8.79, 6.061, 15.962], [7.211, 5.218, 14.487], [1.432, 3.463, 14.499], [1.944, 7.756, 12.63]]}, "run_times": ["melt and quench of 2 cells with the learned potential PET-MAD, 64 runs (162 atoms): 2,010 to 5,324 s each on 4 vCPUs (AMD EPYC, Intel Xeon).", "r²SCAN relaxation, 127 runs (162 atoms): 122 to 1,111 s each on 16 vCPUs (AMD EPYC, Intel Xeon).", "HSE06 single point, 4 runs (162 atoms): 418 to 564 s each on 16 vCPUs (AMD EPYC)."]}